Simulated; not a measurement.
{"formula": "LaTi(PO4)2", "space_group": "C2", "property": "orbital make-up of the electronic states", "method": {"name": "r²SCAN+U (U = 1.4 eV on Ti), with Löwdin's projections of the states", "program": "our DFT code", "known_error": "In our tests on eleven compounds of Cr to Ni, VASP's U, which acts on other orbitals than our DFT code's, gave the d states 1 to 9 points more of the valence edge, in one made the lowest empty state another band's, and moved the d states' centre up by up to 0.4 eV and the anion's p down by up to 0.6 in the five where those were compared, while another choice of orbitals often changes a share by 10 to 60% of itself."}, "notes": ["Our DFT code projects the states on free atoms' orbitals, made orthogonal by Löwdin's method, and our own script averages over energy, so counts and shares are approximate.", "A shell's centre is the mean energy of the middle 80% of its filled states, over all its element's atoms, and its marks are the means around their 10% and 90% points. Its count includes its share of the bonds, so a formally empty shell has one too.", "What a shell has below the lowest energy that is counted, as in the 2s bands of N, O and F, is left out, so its count can be short.", "Energies are from the valence-band top, and states are counted down to −12 eV. A shell may have gaps between its marks, so its centre is a mean and needn't be a level. Weight in a distant band can pull a mark far out, and the centre too.", "The U lowers the filled states of the shell that it acts on and raises the empty ones, so these figures depend on its size.", "The shares of the highest filled and the lowest empty state are means over any states that are degenerate with them. Those within 0.3 eV can differ, since a flatter band nearby can outweigh that state.", "The rest of the states lies in shells that aren't named, such as most elements' outer s, or in no orbital, as between the atoms. Most metals' empty p shells aren't projected on, so their neighbours' counts and shares take in part of that weight.", "The d shell of La is wide enough to take in part of the neighbours' states, so its weight in the filled states can be too high.", "The f shell of La is empty in the free atom, so its count is mixed in from other states, and its weight in the filled states depends much on the projection.", "r²SCAN puts the empty f levels of La too low, so their share of the lowest empty states can be too high.", "The remaining notes are on the crystal's structure and ground state.", "r²SCAN+U can choose the wrong magnetic order, or give one to a crystal that really has none.", "A U can give moments to a compound with one d electron that really has none, as it does the metal SrVO₃, and VO₂, whose ions really pair."], "caution": "The crystal's structure or ground state is in some doubt; see the notes after the results.", "structure": {"cell": {"a": 8.006, "b": 5.265, "c": 7.361, "beta": 93.81}, "sites": [["La", "2a", 0, 0, 0], ["Ti", "2b", 0, 0.9575, 0.5], ["P", "4c", 0.1325, 0.4532, 0.2735], ["O", "4c", 0.0076, 0.2316, 0.2935], ["O", "4c", 0.0427, 0.7129, 0.2741], ["O", "4c", 0.2026, 0.4109, 0.0858], ["O", "4c", 0.2371, 0.9418, 0.5677]], "relaxed_in": "r²SCAN+U (U = 1.4 eV on Ti)", "starting_structure": "a calculated one from the Alexandria database"}, "values": {"filled_shells": {"La 5d": {"electrons_per_atom": 1.0, "centre_eV": -5.48, "lower_mark_eV": -8.3, "upper_mark_eV": -3.2}, "La 4f": {"electrons_per_atom": 0.2, "centre_eV": -4.29, "lower_mark_eV": -7.4, "upper_mark_eV": -2.8}, "Ti 3d": {"electrons_per_atom": 2.1, "centre_eV": -3.07, "lower_mark_eV": -8.1, "upper_mark_eV": 0.0}, "P 3p": {"electrons_per_atom": 1.0, "centre_eV": -7.25, "lower_mark_eV": -8.0, "upper_mark_eV": -5.2}, "O 2p": {"electrons_per_atom": 5.0, "centre_eV": -4.93, "lower_mark_eV": -8.1, "upper_mark_eV": -2.9}}, "shares_within_0.3_eV_of_the_valence_band_top_percent": {"Ti 3d": 86, "O 2p": 10, "P 3p": 1, "La 5d": 1, "La 4f": 1, "the rest": 2}, "shares_within_0.3_eV_of_the_conduction_band_bottom_percent": {"Ti 3d": 85, "O 2p": 8, "La 4f": 2, "P 3p": 2, "La 5d": 1, "the rest": 3}, "shares_of_the_highest_filled_state_percent": {"Ti 3d": 85, "O 2p": 12, "P 3p": 1, "La 4f": 1, "the rest": 2}, "shares_of_the_lowest_empty_state_percent": {"Ti 3d": 84, "O 2p": 7, "La 4f": 3, "P 3p": 2, "the rest": 4}}, "ground_state": {"method": "r²SCAN+U", "program": "our DFT code", "energy_above_hull_meV_per_atom": 25, "magnetic_order": "antiferromagnetic"}, "notes_on_the_results": {"notes": ["The remaining notes are on the crystal's structure and ground state.", "The electrons with a U may settle in several states, and this is the lowest that a search found in this cell."]}, "run_times": {"this_property": ["Our DFT code, r²SCAN+U single point with density of states (24 atoms, 72 k-points, 672-point k-mesh for the density of states, spin-polarised): 4.7 min on 16 vCPUs (AMD EPYC)."]}}